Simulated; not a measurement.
{"formula": "Cu3TaTeSe2S", "space_group": "Cm", "property": "piezoelectric response", "method": {"name": "r²SCAN, from the Berry phases and stresses of strained cells, the Born charges and the vibrations at Γ, at 0 K", "program": "dft", "known_error": "In our tests of r²SCAN on three crystals like wurtzite, d₃₃ was 2 to 20% from the measured one, and a soft crystal's coefficients, or those whose electrons' and atoms' parts largely cancel, can be much further off."}, "notes": ["The coefficients are the independent ones of one domain, in Voigt's notation, with x along a and y in the plane of a and b. e is for a held strain, and d for a free crystal. Both change sign in the inverted crystal.", "The values leave out spin–orbit coupling.", "The remaining notes are on the crystal's structure and ground state.", "r²SCAN puts Cu's and Ag's filled d levels too high, so such a compound's gap is typically 0.6 to 1.1 eV too narrow, and can close."], "structure": {"cell": {"a": 8.033, "b": 8.074, "c": 5.712, "beta": 92.48}, "sites": [["Cu", "2a", 0, 0, 0], ["Cu", "4b", 0.2443, 0.2432, 0.4933], ["Ta", "2a", 0.992, 0, 0.4983], ["Te", "2a", 0.7204, 0, 0.2189], ["Se", "4b", 0.4995, 0.2533, 0.7441], ["S", "2a", 0.2235, 0, 0.2729]], "relaxed_in": "r²SCAN", "starting_structure": "a calculated one from the Materials Project"}, "values": {"largest_longitudinal_e_C_per_m2": 0.18, "largest_longitudinal_d_pC_per_N": 3.8, "largest_shear_d_pC_per_N": 6.0, "size_of_hydrostatic_d_pC_per_N": 1.8, "largest_longitudinal_g_mV_m_per_N": 60.6, "largest_thickness_coupling_k2_percent": 0.8, "largest_shear_thickness_coupling_k2_percent": 1.2, "largest_clamped_film_e31f_C_per_m2": 0.16, "largest_harvesting_figure_GPa": 0.4, "e_C_per_m2": {"e11": 0.08, "e12": 0.02, "e13": 0.06, "e15": -0.1, "e24": 0.11, "e26": -0.02, "e31": -0.09, "e32": 0.15, "e33": 0.04, "e35": 0.02}, "d_pC_per_N": {"d11": 1.1, "d12": -0.1, "d13": 0.8, "d15": -4.8, "d24": 4.6, "d26": -1.0, "d31": -2.7, "d32": 3.1, "d33": 0.3, "d35": 0.7}, "elastic_constants_GPa": {"C11": 67.9, "C12": 28.2, "C13": 18.5, "C22": 69.7, "C23": 19.9, "C33": 82.0, "C44": 24.1, "C55": 22.5, "C66": 31.0, "C15": 1.4, "C25": 3.4, "C35": 3.7, "C46": 2.2}}, "ground_state": {"method": "r²SCAN", "program": "dft", "energy_above_hull_meV_per_atom": 0, "magnetic_order": "none"}, "notes_on_the_results": {"notes": ["The longitudinal e is largest in size along (x, y, z) = (−0.85, 0.00, 0.52), at −0.18 C/m². Of that, +0.05 comes from the electrons with the atoms held, and −0.23 from the atoms' shifts, to which the vibration at 403 cm⁻¹ (86% S and 13% Ta, by kinetic energy) gives −0.35.", "A plate's most nearly longitudinal thickness vibration has a coupling k² of up to 0.8%, with the plate's normal along (x, y, z) = (−0.85, 0.00, 0.53). Along it, the static permittivity with the cell held is 7.0, and the stiffness against stretching is 63 GPa. A shear thickness vibration's k² is up to 1.2%, with the normal along (x, y, z) = (−0.55, 0.49, 0.67). Its motion is along (x, y, z) = (0.65, 0.76, −0.06), with an e of 0.13 C/m² in size and a stiffness at zero field of 22.2 GPa. The static permittivity along that normal is 7.1.", "In a film that its substrate holds in the plane, the transverse coefficient e₃₁,f, which is the charge on its faces for a stretch in the plane, is up to 0.16 C/m² in size, with the film's normal along (x, y, z) = (0.86, 0.41, 0.31). With that normal, e₃₁,f is +0.16 C/m² for a stretch along (x, y, z) = (−0.49, 0.46, 0.74), against +0.02 for one across that. Of the +0.16, −0.05 comes from the electrons with the atoms held, and +0.21 from the atoms' shifts, to which the vibration at 403 cm⁻¹ (86% S and 13% Ta, by kinetic energy) gives +0.13. The harvesting figure e₃₁,f²/ε is up to 0.40 GPa, with the normal along (x, y, z) = (0.86, 0.41, 0.31), where the film's relative permittivity is 7.2.", "In size, the largest longitudinal d is 3.8 pC/N, along (x, y, z) = (−0.84, 0.00, 0.55). The largest voltage coefficient g of a plate with electrodes on its faces, which is d over the free crystal's permittivity, both along its normal, is 60.6 mV m/N, along (x, y, z) = (−0.84, 0.00, 0.55). The largest shear coefficient of any cut is 6.0 pC/N in size, with the field along (x, y, z) = (−0.51, −0.51, 0.69), and the shear in a plane that contains the field. The hydrostatic coefficient, which is the polarisation that an equal pressure on all sides gives, is 1.8 pC/N in size."]}, "run_times": {"this_property": ["r²SCAN DFPT Γ-point phonons, permittivity and Born charges with their ground state (8 atoms, 96 k-points, further k-points of its own for the field's response): 45 s on 16 vCPUs (AMD EPYC).", "r²SCAN single point with Berry-phase polarisation, 9 runs (8 atoms, 5×5×5 k-mesh): 21 to 34 s each on 4 vCPUs (AMD EPYC), summing to 4.1 min.", "Together these used 28 vCPU-minutes."]}}